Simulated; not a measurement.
{"formula": "LiBa2GaS4", "space_group": "P2_1/m", "property": "lattice thermal conductivity", "of": {"temperature_K": 300}, "method": {"name": "the phonons' Boltzmann equation with three-phonon, four-phonon and isotope scattering, and wave-like tunnelling between branches, on forces from r²SCAN+rVV10", "program": "The DFT code, phono3py 4.13 and FourPhonon 1.3, with our own scripts for the force constants", "known_error": "In our test of r²SCAN near 300 K on 7 crystals with such strongly damped phonons, it was typically a factor of 1.4 from the measured value, and mostly too low."}, "notes": ["The crystal is taken as perfectly ordered, and any mixing of its elements on one kind of site, as in a solid solution, would usually lower the conductivity, and greatly if their masses differ widely.", "The conductivity is a mean over directions, for the perfect lattice as it is at 0 K, whether or not that survives to this temperature.", "The force constants were fitted to the forces in 86 randomly displaced supercells, with Born charges found by perturbation theory with r²SCAN.", "The strongest bonds set the cubic forces' share, which says little of a loosely held atom.", "The carriers' medians are weighted by the heat that each mode carries, and that of the free path needn't be the product of the other two. These medians follow whichever modes still carry the heat, so more scattering can raise them.", "Branches are counted from the lowest at each wavevector.", "The phonons' mesh has 441 wavevectors, and a listed mode's share of the heat is that of all its equivalent wavevectors together. The modes nearest Γ also stand for the longer waves that the mesh misses, so their shares, and those of the lowest frequencies, depend on the mesh. The four-phonon rates are sampled at random, so the lifetime and share of a mode that is scattered mostly that way can be far off.", "Tunnelling between branches is in the conductivity, and is left out of the shares of the heat and of the medians.", "An element's sites are numbered in the order in which the structure lists them.", "Wavevectors q are in the reciprocal axes of the conventional cell.", "The remaining notes are on the crystal's structure and ground state.", "The gap in r²SCAN+rVV10 is typically 20 to 30% too narrow, by our tests."], "caution": "Some of these results are doubtful; see the notes after them.", "values": {"conductivity_W_per_m_K": 0.98, "conductivity_by_axis_W_per_m_K": {"a": 0.9, "b": 0.95, "c": 1.1}, "principal_conductivities_W_per_m_K": [0.85, 0.95, 1.1], "isotopically_pure_conductivity_W_per_m_K": 0.99, "conductivity_in_100_nm_grains_W_per_m_K": 0.83, "conductivity_by_axis_within_one_100_nm_grain_W_per_m_K": {"a": 0.73, "b": 0.83, "c": 0.95}, "frequency_below_which_heat_is_carried_in_100_nm_grains_cm-1": {"50%": 56, "90%": 296}, "percent_of_heat_by_the_lowest_three_branches_in_100_nm_grains": 43, "lattice_thermal_diffusivity_mm2_per_s": 0.63, "isochoric_heat_capacity_MJ_per_m3_K": 1.54, "heat_carriers": {"median_free_path_nm": 7.8, "median_speed_km_per_s": 2.1, "median_lifetime_ps": 3.6, "percent_of_heat_capacity_that_carries_half_the_heat": 0.94}, "frequency_below_which_heat_is_carried_cm-1": {"50%": 42, "90%": 214}, "percent_of_heat_by_frequency_cm-1": {"0 to 50": 55, "50 to 100": 23, "100 to 150": 6, "150 to 200": 4, "200 to 250": 3, "250 to 300": 1, "300 to 350": 3, "350 to 400": 4, "over 400": 2}, "percent_of_heat_by_branch": {"1": 14, "2": 28, "3": 8, "4": 6, "5": 3, "6": 7, "7 to 48": 34}, "modes_that_carry_the_most_heat": [{"branch": 2, "at": "q = (1/7, 0, −1/7)", "equivalent_wavevectors": 2, "frequency_cm-1": 18, "speed_km_per_s": 2.3, "lifetime_ps": 59, "percent_of_heat": 3.6}, {"branch": 2, "at": "q = (0, 0, 1/7)", "equivalent_wavevectors": 2, "frequency_cm-1": 18, "speed_km_per_s": 3.3, "lifetime_ps": 27, "percent_of_heat": 3.1}, {"branch": 4, "at": "q = (1/7, 0, −1/7)", "equivalent_wavevectors": 2, "frequency_cm-1": 39, "speed_km_per_s": 4.8, "lifetime_ps": 10, "percent_of_heat": 2.8}, {"branch": 2, "at": "q = (0, 1/9, 0)", "equivalent_wavevectors": 2, "frequency_cm-1": 13, "speed_km_per_s": 2.5, "lifetime_ps": 47, "percent_of_heat": 2.7}, {"branch": 2, "at": "q = (1/7, 0, 1/7)", "equivalent_wavevectors": 2, "frequency_cm-1": 25, "speed_km_per_s": 2.6, "lifetime_ps": 46, "percent_of_heat": 2.6}, {"branch": 1, "at": "q = (0, 1/9, 0)", "equivalent_wavevectors": 2, "frequency_cm-1": 9, "speed_km_per_s": 1.8, "lifetime_ps": 69, "percent_of_heat": 2.1}, {"branch": 2, "at": "q = (1/7, 0, 0)", "equivalent_wavevectors": 2, "frequency_cm-1": 22, "speed_km_per_s": 3.1, "lifetime_ps": 16, "percent_of_heat": 1.9}, {"branch": 4, "at": "q = (1/7, 0, 0)", "equivalent_wavevectors": 2, "frequency_cm-1": 30, "speed_km_per_s": 4.3, "lifetime_ps": 7.1, "percent_of_heat": 1.6}], "heat_capacity_weighted_anharmonic_linewidth_percent_of_frequency": 5.1, "cubic_forces_at_classical_thermal_displacements_percent_of_harmonic": 21, "four_phonon_percent_of_heat_carrying_phonons_scattering": 28, "tunnelling_percent_of_conductivity": 18}, "structure": {"cell": {"a": 7.211, "b": 6.952, "c": 8.226, "beta": 106.59}, "sites": [["Li", "2e", 0.2213, 0.25, 0.3055], ["Ba", "2e", 0.745, 0.25, 0.4367], ["Ba", "2e", 0.7599, 0.25, 0.9398], ["Ga", "2e", 0.2234, 0.25, 0.8042], ["S", "2e", 0.3957, 0.25, 0.0847], ["S", "2e", 0.4018, 0.25, 0.6132], ["S", "4f", 0.0116, 0.0011, 0.7471]], "relaxed_in": "r²SCAN+rVV10", "starting_structure": "a calculated one from the Open Quantum Materials Database"}, "ground_state": {"method": "r²SCAN+rVV10", "program": "dft", "energy_above_hull_meV_per_atom": 0, "magnetic_order": "none"}, "notes_on_the_results": {"notes": ["The direction of the lowest principal value lies 9° from the normal to b and c.", "The conductivity would be 52% higher without four-phonon scattering, and 1% lower in the relaxation-time approximation.", "Our own correction for the longest sound waves, which phono3py's mesh samples poorly, gives 11% of the conductivity.", "The grains' walls are taken to scatter every phonon. The conductivity in grains includes 0.17 W/(m K) of tunnelling, which was calculated again with the walls' scattering added to the modes' widths. The values by axis within one grain include tunnelling.", "Tunnelling isn't calculated again for the mean values without four-phonon scattering and with one isotope of each element, but is held at 0.17 W/(m K).", "By the fitted force constants, the lowest optical mode at Γ is 25 cm⁻¹, moving the atoms mostly along b, with 68% of its kinetic energy on S (32% on S1 and 24% on S2) and 25% on Ba (14% on Ba1 and 11% on Ba2); and the lowest mode of the waves that double the cell, at q = (1/2, 0, 0), is 15 cm⁻¹, moving the atoms mostly along b, with 82% of its kinetic energy on Ba (41% on Ba2 and 40% on Ba1) and 14% on S (13% on S3). Under 40 cm⁻¹ the fit can be off by tens of cm⁻¹, and can hide a weak instability. A mode can be low because its atoms are heavy, so these shares needn't show which atom is held most loosely.", "At 300 K its phonons are strongly damped. Heat then also shifts their frequencies, which is left out, and can change the value by a third or more.", "A separate calculation of its harmonic spectrum, by frozen waves, found no imaginary mode at its own wavevectors."]}, "run_times": {"this_property": ["Drawing of randomly displaced supercells: 2 s on 4 vCPUs (AMD EPYC).", "r²SCAN+rVV10 single point, 90 runs: from 7 s (48 atoms, 4 k-points) to 32 s (80 atoms, 12 k-points) on 16 vCPUs (AMD EPYC), summing to 21 min.", "r²SCAN DFPT permittivity and Born charges with their ground state (16 atoms, 40 k-points, further k-points of its own for the field's response): 49 s on 16 vCPUs (AMD EPYC).", "phono3py and FourPhonon, phonon Boltzmann transport with three-phonon scattering and randomly sampled four-phonon processes, after a fit of force constants to given forces (16 atoms, 441 three-phonon q-points): 7.1 min on 16 vCPUs (AMD EPYC).", "Together these used 7.7 vCPU-hours."]}}